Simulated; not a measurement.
{"formula": "Sr3PuN4", "space_group": "Fmm2", "property": "band gap", "method": {"name": "HSE06, without phonons or spin–orbit coupling", "program": "dft", "known_error": "We have no test on such magnets, and in our tests on four magnetic dioxides of actinides HSE06 missed the measured gap by 0.3 eV on average."}, "notes": ["The least direct gap is taken within one spin.", "Spin–orbit coupling, which is left out, splits the 5f bands of plutonium, and may change this gap markedly.", "HSE06 with spin–orbit coupling isn't set up here for magnets.", "Coordinates of k are in the reciprocal axes of the conventional cell.", "The remaining notes are on the crystal's structure and ground state.", "A partly filled 5f shell has several states in r²SCAN, and a calculation can end in one that is up to 0.1 eV per atom above the lowest, with another gap and another ranking of the magnetic orders.", "r²SCAN puts the filled 5f levels of plutonium too high and the empty ones too low, so the real gap may be much wider than r²SCAN's.", "r²SCAN can choose the wrong magnetic order, or give one to a crystal that really has none."], "caution": "The crystal's structure or ground state is in some doubt; see the notes after the results.", "values": {"band_gap_eV": 1.19, "gap_type": "indirect", "valence_top_at": "zone-boundary point k = (0, 1, 0)", "conduction_bottom_at": "zone-boundary point k = (0, 0, 1)", "least_direct_gap_eV": 1.48, "least_direct_gap_at": "zone-boundary point k = (0, 0, 1)", "band_gap_with_spin_orbit_eV": null}, "structure": {"cell": {"a": 7.369, "b": 10.206, "c": 7.447}, "sites": [["Sr", "4a", 0, 0, 0], ["Sr", "8b", 0.25, 0.25, 0.2448], ["Pu", "4a", 0, 0, 0.481], ["N", "8c", 0, 0.1927, 0.4957], ["N", "8d", 0.2216, 0, 0.2856]], "relaxed_in": "r²SCAN", "starting_structure": "a calculated one, made by putting other elements into a structure from the Materials Project or the Crystallography Open Database and relaxing it with the learned potential PET-OMat"}, "ground_state": {"method": "r²SCAN", "program": "dft", "energy_above_hull_meV_per_atom": 3, "band_gap_eV": 0.12, "band_gap_with_spin_orbit_eV": 0.0, "magnetic_order": "ferromagnetic"}, "notes_on_the_results": {"notes": ["Both edges belong to the majority spin.", "The remaining notes are on the crystal's structure and ground state.", "The ground state's moments on plutonium are the spins alone, without the orbital moments that spin–orbit coupling brings. The real moments on plutonium, and their order, may be quite different, or they may vanish."]}, "run_times": {"this_property": ["HSE06 single point with band energies (8 atoms, 4×4×4 k-mesh, bands at 1 k-point, spin-polarised): 63 s on 16 vCPUs (AMD EPYC).", "PBEsol+U single point, 3 runs (8 atoms, 16 k-points, spin-polarised): 6 to 15 s each on 4 vCPUs (Intel Xeon), summing to 29 s.", "PBEsol+U search for the lowest filling of the orbitals (8 atoms, 16 k-points, spin-polarised, light settings): 13 s on 4 vCPUs (Intel Xeon).", "HSE06 single point (8 atoms, 4×4×4 k-mesh, spin-polarised): 78 s on 16 vCPUs (Intel Xeon).", "Together these used 40 vCPU-minutes."]}}